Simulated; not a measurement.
{"formula": "Ca2MgSi2O7", "space_group": "P-42_1m", "property": "the elastic constants, and the bulk, shear and Young's moduli", "method": {"name": "small strains, starting from the crystal as relaxed in vdW-DF-cx", "program": "VASP 6.6.1", "run_in": "vdW-DF-cx", "as_run": ["VASP strained the relaxed crystal, in vdW-DF-cx."], "in_general": "The cell is strained slightly along each independent direction, its atoms are relaxed, and the elastic constants are read from the stresses, in the ground state's own method and magnetic order. The moduli are Hill's means for a dense polycrystal at 0 K. They say how a perfect crystal gives at first, and nothing of when it yields or breaks. Our DFT code, VASP or ABINIT gives the forces and stresses, and our own scripts fit the constants to them. Outside our DFT code they also relax the atoms, and they correct VASP's stress for its cutoff."}, "notes": ["VASP strained the relaxed crystal, in vdW-DF-cx."], "structure": {"cell": {"a": 7.831, "c": 4.988}, "sites": [["Ca", "4e", 0.168, 0.668, 0.4957], ["Mg", "2a", 0, 0, 0], ["Si", "4e", 0.3585, 0.8585, 0.0699], ["O", "2c", 0, 0.5, 0.8103], ["O", "4e", 0.3581, 0.8581, 0.7466], ["O", "8f", 0.0821, 0.1837, 0.7771]], "relaxed_in": "vdW-DF-cx", "starting_structure": "a calculated one from the Materials Project"}, "values": {"bulk_modulus_in_GPa": 91, "shear_modulus_in_GPa": 38, "Young's_modulus_in_GPa": 99}, "notes_on_the_results": {"notes": ["Elastic constants in GPa (atoms relaxed under strains of about 1%, x along a and y in the plane of a and b): C₁₁ = 147, C₁₂ = 84.5, C₁₃ = 51.0, C₃₃ = 154, C₄₄ = 27.0, C₆₆ = 58.7.", "A polycrystal, by Hill's mean: bulk modulus 91.0 GPa, shear modulus 37.7 GPa, Young's modulus 99.5 GPa, Poisson's ratio 0.32."]}, "run_times": {"this_calculation": ["The learned potential PET-OMat, finite-difference Hessian to precondition DFT's relaxation, 5 runs (24 atoms): 12 to 16 s each on 4 vCPUs (Intel Xeon), summing to 72 s.", "VASP, vdW-DF-cx relaxation in a fixed cell for the elastic constants, 5 runs (24 atoms, 72 k-points): from 2.5 min (2 steps) to 5.8 min (3 steps) on 32 vCPUs, summing to 22 min.", "Together these used 12 vCPU-hours."]}}